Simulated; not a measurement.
{"formula": "K3Si(NO3)F6", "space_group": "P6_3/mmc", "property": "Seebeck coefficient against doping and temperature", "of": {"carriers": "electrons"}, "method": {"name": "Boltzmann equation at a constant relaxation time, on HSE06's bands with spin–orbit coupling, as our own script fitted them to its levels and r²SCAN's", "program": "The DFT code and BoltzTraP2 26.3.1", "known_error": "In our only tests with gaps over 1 eV in r²SCAN, on three oxides and TiCoSb, whose gaps reach 2.2 eV, it fell short of all 14 measured coefficients, typically by a third. Our checks add no k-points between the lines that a note describes, so a value can occasionally be off by several times what they show, above all where many bands cross near an edge, as in a supercell."}, "notes": ["Each mass is that of one parabolic band with as many electrons and the same conductivity or Seebeck coefficient.", "The values without an axis are for grains of all orientations side by side.", "While one sign of carrier conducts, the coefficient depends on how the relaxation time changes with energy, and not on its length. The second set of values has scattering in proportion to the density of states, which in doped crystals missed measurements by more, nearly always falling short, and sometimes had the wrong sign.", "The highest power factor is sought among the dopings of 10¹⁷ to 10²¹ per cm³ that give the coefficient the carriers' own sign, and leave the Fermi level within 0.5 eV of the gap.", "Doping only moves the Fermi level in the static crystal's bands, which is crude at 10²¹ per cm³. Phonon drag and polarons are left out, and whether the crystal can be so doped or so heated isn't calculated.", "The remaining notes are on the crystal's structure and ground state.", "The gap in r²SCAN is typically 20 to 30% too narrow, by our tests."], "caution": "Some of these results are doubtful; see the notes after them.", "values": {"net_doping_per_cm3": [1e+18, 1e+19, 1e+20, 1e+21], "seebeck_coefficient_microvolt_per_K": {"300 K": [-662, -464, -269, -95], "600 K": [-731, -533, -334, -136], "900 K": [-756, -557, -358, -155]}, "seebeck_coefficient_with_scattering_by_density_of_states_microvolt_per_K": {"300 K": [-598, -400, -206, -38], "600 K": [-684, -486, -288, -92], "900 K": [-722, -523, -325, -122]}, "seebeck_coefficient_by_axis_microvolt_per_K": {"a": {"300 K": [-670, -472, -278, -102], "600 K": [-737, -538, -340, -141], "900 K": [-759, -561, -362, -159]}, "c": {"300 K": [null, null, null, null], "600 K": [null, null, null, null], "900 K": [null, null, null, null]}}, "conductivity_over_relaxation_time_1e18_per_ohm_m_s": {"300 K": [0.005, 0.05, 0.48, 3.5], "600 K": [0.0026, 0.026, 0.26, 2.0], "900 K": [0.0016, 0.016, 0.16, 1.3]}, "conductivity_over_relaxation_time_by_axis_1e18_per_ohm_m_s": {"a": {"300 K": [0.0062, 0.062, 0.6, 4.6], "600 K": [0.0034, 0.034, 0.33, 2.7], "900 K": [0.0022, 0.022, 0.21, 1.8]}, "c": {"300 K": [null, null, null, null], "600 K": [null, null, null, null], "900 K": [null, null, null, null]}}, "fermi_level_above_the_conduction_band_bottom_eV": {"300 K": [-0.14, -0.08, -0.02, 0.06], "600 K": [-0.35, -0.23, -0.11, 0.02], "900 K": [-0.58, -0.4, -0.22, -0.03]}, "conductivity_mass_in_electron_masses": {"300 K": [5.6, 5.6, 5.9, 8.1], "600 K": [11, 11, 11, 14], "900 K": [17, 17, 18, 21]}, "seebeck_mass_in_electron_masses": {"300 K": [3.7, 3.7, 3.7, 3.4], "600 K": [3.2, 3.1, 3.1, 2.7], "900 K": [2.5, 2.5, 2.5, 2.1]}, "highest_power_factor_over_relaxation_time_1e10_W_per_m_K2_s": {"300 K": 4.4, "600 K": 4.4, "900 K": 3.5}, "doping_at_that_power_factor_per_cm3": {"300 K": 3e+20, "600 K": 5e+20, "900 K": 6e+20}, "seebeck_coefficient_at_that_power_factor_microvolt_per_K": {"300 K": -172, "600 K": -196, "900 K": -204}, "gap_of_these_bands_eV": 5.58}, "structure": {"cell": {"a": 5.588, "c": 14.282}, "sites": [["K", "2b", 0, 0, 0.25], ["K", "4f", "1/3", "2/3", 0.5902], ["Si", "2a", 0, 0, 0], ["N", "2c", "1/3", "2/3", 0.25], ["O", "6h", 0.4629, 0.9258, 0.25], ["F", "12k", 0.1431, 0.2862, 0.0684]], "relaxed_in": "r²SCAN", "starting_structure": "a calculated one from the Materials Project"}, "ground_state": {"method": "r²SCAN", "program": "dft", "energy_above_hull_meV_per_atom": 0, "magnetic_order": "none"}, "notes_on_the_results": {"notes": ["The electrons are so heavy that they may hop rather than move in bands, which the calculation assumes.", "The bands are r²SCAN's, corrected by a fit to HSE06's own levels at 21 k-points. Near the edges the fit misses a point that is left out of it by about 3 meV, on average.", "The bands have a gap of 5.58 eV, against a gap of 4.07 eV in r²SCAN with spin–orbit coupling.", "The sums count the calculated bands' states within 1.2 eV of the band edges, with BoltzTraP2's limit on the Fermi function's argument (fd._FD_XMAX) set to 60. For the second set, our script finds the mean squared velocity at each energy in bins of 0.005 meV, on up to eight randomly shifted k-meshes.", "BoltzTraP2 interpolated the bands from 56 k-points that symmetry leaves distinct, and misses further points near the edges by about 1 meV. The crystal's lattice planes lie up to 14.3 Å apart, so each k-point near a band edge was put on a line of 12 across the zone, at right angles to those planes. As a check, the sums were repeated with lines of half as many, and with a Fourier series that is smoother from one line to the next, each time with other random shifts. That changes the given tables of Seebeck coefficients and conductivities by 4% or less, with a coefficient's size taken as at least 86 μV/K and at most 500. Any that it changes by over 5%, or doesn't give, is null, as is an axis's coefficient wherever its conductivity is. So is any mass or power factor that rests on one, or itself changes by over 10%, or whose best doping isn't settled."]}, "run_times": {"this_property": ["r²SCAN+SOC single point with band energies, 3 runs (28 atoms, 32 k-points): from 13 s (bands at 6 k-points) to 22 s (bands at 20 k-points) on 16 vCPUs (Intel Xeon), summing to 55 s.", "Gaussian-process model of a hybrid's correction to the bands, 2 runs: 1 s each on 4 vCPUs (Intel Xeon).", "HSE06+SOC single point with band energies, 3 runs (28 atoms, 18 k-points, bands at 5 k-points, light settings): 1.7 to 2.5 min each on 32 vCPUs (Intel Xeon), summing to 6.3 min.", "r²SCAN+SOC single point with band energies (28 atoms, 32 k-points, bands at 46 k-points): 41 s on 16 vCPUs (Intel Xeon).", "BoltzTraP2, band interpolation and Boltzmann transport, 3 runs (28 atoms, 4 bands): from 6 s (56 irreducible k-points) to 8 s (32 irreducible k-points) on 4 vCPUs (AMD EPYC), summing to 21 s.", "Together these used 3.8 vCPU-hours."]}}